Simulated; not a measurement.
{"formula": "EuTl2", "space_group": "P6_3/mmc", "property": "magnetic ordering temperature, exchange couplings and magnons", "method": {"name": "r²SCAN+U (U = 5.4 eV on Eu) linear response, with a classical Monte Carlo", "program": "The DFT code and UppASD 6.0.2"}, "notes": ["These values belong to the calculated collinear order, which may well not be the real one, and another order would have others.", "The spins are turned slightly, with all the electrons free to relax, and the energy is mapped on E = −Σ J e·e over pairs of unit vectors, so a positive J favours parallel spins.", "The model leaves out anisotropy, which can hold a collinear order against a small gain.", "The Curie–Weiss temperature is much rougher than an ordering temperature, and can have the wrong sign where couplings compete.", "A coupling's neighbours are the number of such pairs that an atom of its first site has, on average.", "The values leave out spin–orbit coupling.", "The remaining notes are on the crystal's structure and ground state.", "r²SCAN puts Eu's filled 4f levels too high, which narrows the gap of a compound of divalent Eu or closes it, and its volume can be 5% too small.", "r²SCAN can choose the wrong magnetic order in a metal."], "caution": "Some of these results are doubtful; see the notes after them.", "structure": {"cell": {"a": 5.083, "c": 8.076}, "sites": [["Eu", "2b", 0, 0, 0.25], ["Tl", "4f", "1/3", "2/3", 0.0487]], "relaxed_in": "r²SCAN", "starting_structure": "a measured one from the Crystallography Open Database"}, "values": {"neel_temperature_K": null, "mean_field_temperature_K": null, "curie_weiss_temperature_K": -29, "model_keeps_the_order": false, "magnon_bandwidth_meV": null, "mean_spins_with_what_they_induce_μB": {"Eu": 7.11}, "chief_couplings": [{"pair": "Eu–Eu", "distance_Å": 4.04, "neighbours": 2, "spins": "parallel", "J_meV": 2.91}, {"pair": "Eu–Eu", "distance_Å": 5.08, "neighbours": 6, "spins": "67% opposed", "J_meV": -0.17}, {"pair": "Eu–Eu", "distance_Å": 8.8, "neighbours": 6, "spins": "67% opposed", "J_meV": -0.16}, {"pair": "Eu–Eu", "distance_Å": 9.54, "neighbours": 12, "spins": "67% opposed", "J_meV": -0.19}, {"pair": "Eu–Eu", "distance_Å": 9.69, "neighbours": 6, "spins": "67% opposed", "J_meV": -0.76}, {"pair": "Eu–Eu", "distance_Å": 9.69, "neighbours": 6, "spins": "67% opposed", "J_meV": 0.05}, {"pair": "Eu–Eu", "distance_Å": 11.95, "neighbours": 12, "spins": "67% opposed", "J_meV": -0.12}]}, "ground_state": {"method": "r²SCAN", "program": "dft", "energy_above_hull_meV_per_atom": 0, "magnetic_order": "antiferromagnetic"}, "notes_on_the_results": {"notes": ["Europium's couplings are weak, so they can be sensitive to the PAW data, to the U, and to the orbitals on which that acts, which here are orthogonalised pseudo-atomic ones.", "In this calculation it is a metal.", "All of one atom's couplings add up to: Eu +8.92 meV. In such a sum each counts as positive where it favours this order. The model fades them out between 12 and 24 Å, and each sum is of the faded ones, though the chief couplings are given whole. In the model, parallel spins lie 8.3 meV per spin above this order, with the structure held.", "Cooled in UppASD, the model ends in a spiral or canted state, 0.74 meV per spin below this order. That gain is 14.3% of the cooled state's energy. In that state the Eu–Eu pairs at 9.69 Å that are parallel in this order have a mean cosine of −0.45, and the Eu–Eu pairs at 9.69 Å that are opposed in this order have a mean cosine of −0.45.", "In a classical Monte Carlo (UppASD) the cooled state orders at 26 K, against 40 K in mean field. Since that state isn't the collinear order that was calculated, neither of its temperatures is given as a value. Couplings from small turns may not hold so far from the calculated order, so they suggest only that turning some spins would lower it.", "The response is on a k-mesh of 300 points, with a smearing of 0.1 eV.", "A metal's distant couplings converge slowly. In our test on 142 metals of up to 16 atoms, by the force theorem, a k-mesh 1.5 times as fine, with the couplings faded out by 36 Å, changed the mean-field temperature by a median 1%. It changed those stiffnesses and magnon speeds that we would give as values by a median 3%, and one in ten by over 14%, and it reversed the order's stability against small turns in 9 of the metals.", "The remaining notes are on the crystal's structure and ground state.", "Learned potentials relaxed some other structures of this formula and put them higher, and DFT didn't calculate them, so one may still be lower."]}, "run_times": {"this_property": ["r²SCAN+U single point (12 atoms, 54 k-points, spin-polarised, light settings): 16 s on 4 vCPUs (AMD EPYC).", "r²SCAN+U single point with exchange couplings (12 atoms, 300 k-points, spin-polarised): 34 min on 16 vCPUs (Intel Xeon).", "UppASD, classical Heisenberg Monte Carlo temperature scan with the model's ground state (4 spins and 1,292 couplings per cell, supercells of some thousands of spins): 6.1 min on 2 vCPUs (AMD EPYC).", "Together these used 9.2 vCPU-hours."]}}